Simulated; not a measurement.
{"formula": "Mg3Sb2", "space_group": "Fdd2", "property": "orbital make-up of the electronic states", "method": {"name": "r²SCAN+rVV10, with Löwdin's projections of the states", "program": "our DFT code", "known_error": "In our tests on 61 crystals, our DFT code and VASP agreed within 0.05 eV on a centre and 1 point on a share nine times in ten, but another choice of orbitals often changes a share by 10 to 60% of itself, and typically moves a centre by 0.1 eV, or by 0.3 for an early metal's d and 0.7 for a metal's p."}, "notes": ["Our DFT code projects the states on free atoms' orbitals, made orthogonal by Löwdin's method, and our own script averages over energy, so counts and shares are approximate.", "A shell's centre is the mean energy of the middle 80% of its filled states, over all its element's atoms, and its marks are the means around their 10% and 90% points. Its count includes its share of the bonds, so a formally empty shell has one too.", "Energies are from the valence-band top, and states are counted down to −17 eV. A shell may have gaps between its marks, so its centre is a mean and needn't be a level. Weight in a distant band can pull a mark far out, and the centre too.", "The shares of the highest filled and the lowest empty state are means over any states that are degenerate with them. Those within 0.3 eV can differ, since a flatter band nearby can outweigh that state.", "These states are calculated without spin–orbit coupling, which would split Sb 5p."], "caution": "Some of these results are doubtful; see the notes after them.", "structure": {"cell": {"a": 14.847, "b": 16.352, "c": 4.704}, "sites": [["Mg", "8a", 0, 0, 0], ["Mg", "16b", 0.0126, 0.1795, 0.4302], ["Sb", "16b", 0.0937, 0.3383, 0.4319]], "relaxed_in": "r²SCAN+rVV10", "starting_structure": "a calculated one from the Alexandria database"}, "values": {"filled_shells": {"Sb 5s": {"electrons_per_atom": 1.8, "centre_eV": -9.2, "lower_mark_eV": -9.8, "upper_mark_eV": -6.6}, "Sb 5p": {"electrons_per_atom": 4.9, "centre_eV": -2.26, "lower_mark_eV": -4.2, "upper_mark_eV": -0.7}}, "shares_within_0.3_eV_of_the_valence_band_top_percent": {"Sb 5p": 91, "Sb 5s": 1, "the rest": 8}, "shares_within_0.3_eV_of_the_conduction_band_bottom_percent": {"Sb 5p": 8, "Sb 5s": 2, "the rest": 90}, "shares_of_the_highest_filled_state_percent": {"Sb 5p": 89, "Sb 5s": 1, "the rest": 10}, "shares_of_the_lowest_empty_state_percent": {"Sb 5p": 6, "Sb 5s": 1, "the rest": 92}}, "ground_state": {"method": "r²SCAN+rVV10", "program": "our DFT code", "energy_above_hull_meV_per_atom": 106, "magnetic_order": "none"}, "notes_on_the_results": {"notes": ["The rest of the states lies in shells that aren't named, such as most elements' outer s, or in no orbital, as between the atoms. At the conduction-band bottom it is so large that the named shells are a poor description. Most metals' empty p shells aren't projected on, so their neighbours' counts and shares take in part of that weight.", "The remaining notes are on the crystal's structure and ground state.", "The crystal lies 106 meV per atom above another structure of this formula, one from the Materials Project in space group Ia-3.", "Another structure of this formula, a measured one (COD 1539534) in space group P-3m1, lies 99 meV per atom below the crystal.", "In r²SCAN+rVV10, a gap as narrow as this crystal's is often half the real one, or less."]}, "run_times": {"this_property": ["Our DFT code, r²SCAN+rVV10 single point with density of states (10 atoms, 7×7×7 k-mesh, 13×13×13 k-mesh for the density of states): 2.4 min on 16 vCPUs (Intel Xeon)."]}}